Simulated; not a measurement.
{"formula": "Rb2KCaF5", "space_group": "P4/mmm", "property": "refractive index and optical absorption", "method": {"name": "r²SCAN by independent particles, moved to HSE06's gap, without excitons, local fields, phonons or spin–orbit coupling", "program": "dft", "known_error": "In our tests on 54 crystals with direct gaps over 1.2 eV, it missed the refractive index measured below the gap by 3% on average, while Abbe numbers were about a quarter too high, and absorption near the edge was often only half the measured."}, "notes": ["The onsets rest on HSE06's gap, which is too narrow in such halides, and leave out excitons, which lower a real edge and so take back part of that error. In our tests on five, that gap lay from 1.5 eV under the measured edge of absorption to 0.3 above it.", "The remaining notes are on the crystal's structure and ground state.", "The gap of a halide in r²SCAN is typically 25 to 35% too narrow, by our tests."], "values": {"refractive_index_at_long_wavelengths": 1.41, "electronic_permittivity": 1.98, "refractive_index_at_589_nm": 1.41, "birefringence_at_long_wavelengths": 0.002, "birefringence_at_589_nm": 0.002, "abbe_number": 93, "onset_of_direct_absorption_at_1_per_μm_eV": 7.46, "onset_above_band_gap_eV": 0.06, "onset_of_direct_absorption_at_10_per_μm_eV": 9.34, "direct_absorption_at_589_nm_per_μm": 0, "efficiency_of_an_ideal_solar_cell_0.5_μm_thick_by_direct_absorption_percent": 0.0}, "structure": {"cell": {"a": 4.349, "c": 9.622}, "sites": [["Rb", "2g", 0, 0, 0.2812], ["K", "1c", 0.5, 0.5, 0], ["Ca", "1d", 0.5, 0.5, 0.5], ["F", "1a", 0, 0, 0], ["F", "2e", 0, 0.5, 0.5], ["F", "2h", 0.5, 0.5, 0.2654]], "relaxed_in": "r²SCAN", "starting_structure": "a calculated one from the Alexandria database"}, "ground_state": {"method": "r²SCAN", "program": "dft", "energy_above_hull_meV_per_atom": 36, "magnetic_order": "none"}, "notes_on_the_results": {"notes": ["Every transition is moved up by 1.27 eV, which makes the least direct gap 7.41 eV, as in HSE06. That is also its band gap, to within 0.02 eV.", "The transition across r²SCAN's least direct gap, at Γ, is allowed: its Kane energy 2|p|²/m is 1.60 eV, as a mean over polarisations (1.7 across c and 1.4 along c). That is summed over the 3 transitions within about 0.03 eV of the lowest.", "The polarisations' onsets lie close together: their spread, from where one reaches 1 per μm to where all do, is 0.01 eV.", "Up to 14 eV, the mean ε₂, smoothed by 0.1 eV, has a peak of 2.3 at 12.2 eV."]}, "run_times": {"this_property": ["HSE06 single point with band energies (9 atoms, 36 k-points, bands at 3 k-points): 11 s on 16 vCPUs (Intel Xeon).", "r²SCAN single point with independent-particle optics (9 atoms, 100 k-points, 50-point k-mesh for the optics, 80 bands, k·p interpolation between the k-points): 50 s on 4 vCPUs (Intel Xeon).", "r²SCAN single point with independent-particle optics (9 atoms, 100 k-points, 1 k-point for the optics, 29 empty bands): 16 s on 4 vCPUs (Intel Xeon).", "Together these used 7.3 vCPU-minutes."]}}